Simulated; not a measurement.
{"series": "A film of a wurtzite-type crystal (0001), 8 cation planes thick, at the polar bulk's lattice, between Re(0001) electrodes", "what_changes": "the film", "about": "These values are gathered from the members' own records, and the series may have further members that aren't given here. A pair of members is compared in the methods that have both. The methods disagree on it if two put it in opposite orders, each by more than any stated margin, and it's otherwise too close to tell if one is within that margin. Signs are counted likewise. A percentage is null where the mean size is within the margin. Agreement between methods doesn't show that they're right.", "quantities": [{"quantity": "the electron barrier at the top electrode, with the polarisation pointing towards it, with HSE06's band edges, in eV", "methods_and_checks": ["Each is a shorted, periodic stack at 0 K, relaxed in r²SCAN+rVV10 in VASP from one domain, with interfaces that the learned potential PET-MAD proposed. The other methods are single points on that structure. The electrodes are strained onto the film, by amounts and in cells that can differ between members. An alloy is one ordered arrangement. A stack with an electrode of pure Fe, Co or Ni has collinear spin, and any other has no spin, even if it's magnetic. A barrier is the distance from the Fermi level to the film's band edge, extrapolated to its outermost cations along the straight line of the electrostatic potential at its middle's atoms, whose slope is the field. In a polar (001) fluorite that line is fitted with a tail from each face, which falls to 31% a plane, so its field is the one that the middle would have without the faces' distortions. The values with HSE06's edges are r²SCAN+rVV10's, moved by HSE06's shift of the edge in the film's bulk, so for one bulk their changes are r²SCAN+rVV10's own. These ideal interfaces miss our marks against measured ones, which are rough, oxidised and full of defects. Our 52 barriers with HSE06's edges are a mean of 0.6 eV (28%) off, counting three that we couldn't calculate as wholly wrong, and their changes between electrodes 0.47 eV (94%), with 71% of signs right. In GaN the Fermi level always came out too near the valence band, by up to 1.2 eV. In our own tests, HSE06 in the whole stack differed from its edges alone by a mean of 0.15 eV, and by up to 0.7 (25%). An electrode twice as thick moved two stacks' barriers by up to 0.07 eV (3%), and Quantum ESPRESSO matched VASP's PBEsol barriers to a mean of 0.01 eV (under 1%). Faces of nearly the same energy can have very different barriers, and the search can miss a lower one. Between HfO₂, Hf₀.₅Zr₀.₅O₂ and ZrO₂ on one electrode, beyond the usual shift between those films, 30% of the barriers differed by over 0.25 eV (14% of their mean), and the worst by 2.5 eV, which can reverse the change on switching. So such a difference may come from the face that was found, and not from the film or electrode."], "members": [{"member": "AlN", "note": "Its cell has 25 Å², with an electrode strained by up to 3%.", "HSE06's edges on r²SCAN+rVV10's line-up": 2.93}, {"member": "Al₀.₆₇Sc₀.₃₃N", "note": "Its cell has 28 Å², with an electrode strained by up to 3%.", "HSE06's edges on r²SCAN+rVV10's line-up": 1.65}, {"member": "GaN", "note": "Its cell has 26 Å², with an electrode strained by up to 0%. The film is reconstructed at the face that the polarisation points towards, which can move a barrier by several tenths of an eV. It has doubts on a band edge that may pin a lower method.", "HSE06's edges on r²SCAN+rVV10's line-up": 1.61}, {"member": "Ga₀.₆₇Sc₀.₃₃N", "note": "Its cell has 28 Å², with an electrode strained by up to 4%. ", "HSE06's edges on r²SCAN+rVV10's line-up": 2.03}, {"member": "ZnO", "note": "Its cell has 27 Å², with an electrode strained by up to 1%. It has doubts on the k-mesh and carriers that may spill into the film in r²SCAN+rVV10. ", "HSE06's edges on r²SCAN+rVV10's line-up": 0.4}, {"member": "Zn₀.₆₇Mg₀.₃₃O", "note": "Its cell has 27 Å², with an electrode strained by up to 2%. It has doubts on carriers that may spill into the film in r²SCAN+rVV10. ", "HSE06's edges on r²SCAN+rVV10's line-up": 0.88}]}, {"quantity": "the electron barrier at the top electrode, with the polarisation pointing towards it, in eV", "methods_and_checks": ["Each is a shorted, periodic stack at 0 K, relaxed in r²SCAN+rVV10 in VASP from one domain, with interfaces that the learned potential PET-MAD proposed. The other methods are single points on that structure. The electrodes are strained onto the film, by amounts and in cells that can differ between members. An alloy is one ordered arrangement. A stack with an electrode of pure Fe, Co or Ni has collinear spin, and any other has no spin, even if it's magnetic. A barrier is the distance from the Fermi level to the film's band edge, extrapolated to its outermost cations along the straight line of the electrostatic potential at its middle's atoms, whose slope is the field. In a polar (001) fluorite that line is fitted with a tail from each face, which falls to 31% a plane, so its field is the one that the middle would have without the faces' distortions. These ideal interfaces miss our marks against measured ones, which are rough, oxidised and full of defects. Our 52 barriers with HSE06's edges are a mean of 0.6 eV (28%) off, counting three that we couldn't calculate as wholly wrong, and their changes between electrodes 0.47 eV (94%), with 71% of signs right. In GaN the Fermi level always came out too near the valence band, by up to 1.2 eV. In our own tests, HSE06 in the whole stack differed from its edges alone by a mean of 0.15 eV, and by up to 0.7 (25%). An electrode twice as thick moved two stacks' barriers by up to 0.07 eV (3%), and Quantum ESPRESSO matched VASP's PBEsol barriers to a mean of 0.01 eV (under 1%). Faces of nearly the same energy can have very different barriers, and the search can miss a lower one. Between HfO₂, Hf₀.₅Zr₀.₅O₂ and ZrO₂ on one electrode, beyond the usual shift between those films, 30% of the barriers differed by over 0.25 eV (14% of their mean), and the worst by 2.5 eV, which can reverse the change on switching. So such a difference may come from the face that was found, and not from the film or electrode."], "members": [{"member": "AlN", "note": "Its cell has 25 Å², with an electrode strained by up to 3%.", "r²SCAN+rVV10": 2.84, "PBEsol": 2.38, "LDA": 2.46, "RPBE": 2.46, "TASK": 3.63}, {"member": "Al₀.₆₇Sc₀.₃₃N", "note": "Its cell has 28 Å², with an electrode strained by up to 3%.", "r²SCAN+rVV10": 1.31, "PBEsol": 1.06, "LDA": 1.01, "RPBE": 1.17, "TASK": 1.66}, {"member": "GaN", "note": "Its cell has 26 Å², with an electrode strained by up to 0%. The film is reconstructed at the face that the polarisation points towards, which can move a barrier by several tenths of an eV. It has doubts on a band edge that may pin a lower method.", "r²SCAN+rVV10": 1.24, "PBEsol": 0.97, "LDA": 1.03, "RPBE": 1.04}, {"member": "Ga₀.₆₇Sc₀.₃₃N", "note": "Its cell has 28 Å², with an electrode strained by up to 4%. ", "r²SCAN+rVV10": 1.7, "PBEsol": 1.44, "LDA": 1.49, "RPBE": 1.54}, {"member": "ZnO", "note": "Its cell has 27 Å², with an electrode strained by up to 1%. It has doubts on the k-mesh and carriers that may spill into the film in r²SCAN+rVV10. ", "r²SCAN+rVV10": -0.04, "PBEsol": -0.25, "LDA": -0.24, "RPBE": -0.13}, {"member": "Zn₀.₆₇Mg₀.₃₃O", "note": "Its cell has 27 Å², with an electrode strained by up to 2%. It has doubts on carriers that may spill into the film in r²SCAN+rVV10. ", "r²SCAN+rVV10": 0.49, "PBEsol": 0.2, "LDA": 0.18, "RPBE": 0.35}], "agreement": {"margin": 0.05, "all methods": {"on_each_member's_sign": {"agree": 5, "disagree": 0, "too_close_to_tell": 1}, "on_each_pair's_order": {"agree": 14, "disagree": 0, "too_close_to_tell": 1}}, "PBEsol against r²SCAN+rVV10": {"on_each_member's_sign": {"agree": 5, "disagree": 0, "too_close_to_tell": 1}, "on_each_pair's_order": {"agree": 15, "disagree": 0}, "mean_difference": -0.29, "mean_absolute_difference_as_percent_of_the_mean_size": 22.8, "mean_absolute_difference_in_changes_between_members_as_percent_of_their_mean_size": 7.6}, "LDA against r²SCAN+rVV10": {"on_each_member's_sign": {"agree": 5, "disagree": 0, "too_close_to_tell": 1}, "on_each_pair's_order": {"agree": 14, "disagree": 0, "too_close_to_tell": 1}, "mean_difference": -0.268, "mean_absolute_difference_as_percent_of_the_mean_size": 21.1, "mean_absolute_difference_in_changes_between_members_as_percent_of_their_mean_size": 7.1}, "RPBE against r²SCAN+rVV10": {"on_each_member's_sign": {"agree": 5, "disagree": 0, "too_close_to_tell": 1}, "on_each_pair's_order": {"agree": 15, "disagree": 0}, "mean_difference": -0.185, "mean_absolute_difference_as_percent_of_the_mean_size": 14.6, "mean_absolute_difference_in_changes_between_members_as_percent_of_their_mean_size": 9.1}, "TASK against r²SCAN+rVV10": {"on_each_member's_sign": {"agree": 2, "disagree": 0}, "on_each_pair's_order": {"agree": 1, "disagree": 0}, "mean_difference": 0.57, "mean_absolute_difference_as_percent_of_the_mean_size": 27.5, "mean_absolute_difference_in_changes_between_members_as_percent_of_their_mean_size": 28.8}}}, {"quantity": "the electron barrier at the top electrode, with the polarisation pointing away from it, with HSE06's band edges, in eV", "methods_and_checks": ["Each is a shorted, periodic stack at 0 K, relaxed in r²SCAN+rVV10 in VASP from one domain, with interfaces that the learned potential PET-MAD proposed. The other methods are single points on that structure. The electrodes are strained onto the film, by amounts and in cells that can differ between members. An alloy is one ordered arrangement. A stack with an electrode of pure Fe, Co or Ni has collinear spin, and any other has no spin, even if it's magnetic. A barrier is the distance from the Fermi level to the film's band edge, extrapolated to its outermost cations along the straight line of the electrostatic potential at its middle's atoms, whose slope is the field. In a polar (001) fluorite that line is fitted with a tail from each face, which falls to 31% a plane, so its field is the one that the middle would have without the faces' distortions. The values with HSE06's edges are r²SCAN+rVV10's, moved by HSE06's shift of the edge in the film's bulk, so for one bulk their changes are r²SCAN+rVV10's own. These ideal interfaces miss our marks against measured ones, which are rough, oxidised and full of defects. Our 52 barriers with HSE06's edges are a mean of 0.6 eV (28%) off, counting three that we couldn't calculate as wholly wrong, and their changes between electrodes 0.47 eV (94%), with 71% of signs right. In GaN the Fermi level always came out too near the valence band, by up to 1.2 eV. In our own tests, HSE06 in the whole stack differed from its edges alone by a mean of 0.15 eV, and by up to 0.7 (25%). An electrode twice as thick moved two stacks' barriers by up to 0.07 eV (3%), and Quantum ESPRESSO matched VASP's PBEsol barriers to a mean of 0.01 eV (under 1%). Faces of nearly the same energy can have very different barriers, and the search can miss a lower one. Between HfO₂, Hf₀.₅Zr₀.₅O₂ and ZrO₂ on one electrode, beyond the usual shift between those films, 30% of the barriers differed by over 0.25 eV (14% of their mean), and the worst by 2.5 eV, which can reverse the change on switching. So such a difference may come from the face that was found, and not from the film or electrode."], "members": [{"member": "AlN", "note": "Its cell has 25 Å², with an electrode strained by up to 3%.", "HSE06's edges on r²SCAN+rVV10's line-up": 2.68}, {"member": "Al₀.₆₇Sc₀.₃₃N", "note": "Its cell has 28 Å², with an electrode strained by up to 3%.", "HSE06's edges on r²SCAN+rVV10's line-up": 1.55}, {"member": "GaN", "note": "Its cell has 26 Å², with an electrode strained by up to 0%. The film is reconstructed at the face that the polarisation points towards, which can move a barrier by several tenths of an eV. It has doubts on a band edge that may pin a lower method.", "HSE06's edges on r²SCAN+rVV10's line-up": 0.69}, {"member": "Ga₀.₆₇Sc₀.₃₃N", "note": "Its cell has 28 Å², with an electrode strained by up to 4%. ", "HSE06's edges on r²SCAN+rVV10's line-up": 1.88}, {"member": "ZnO", "note": "Its cell has 27 Å², with an electrode strained by up to 1%. It has doubts on the k-mesh and carriers that may spill into the film in r²SCAN+rVV10. ", "HSE06's edges on r²SCAN+rVV10's line-up": -0.41}, {"member": "Zn₀.₆₇Mg₀.₃₃O", "note": "Its cell has 27 Å², with an electrode strained by up to 2%. It has doubts on carriers that may spill into the film in r²SCAN+rVV10. ", "HSE06's edges on r²SCAN+rVV10's line-up": -0.01}]}, {"quantity": "the electron barrier at the top electrode, with the polarisation pointing away from it, in eV", "methods_and_checks": ["Each is a shorted, periodic stack at 0 K, relaxed in r²SCAN+rVV10 in VASP from one domain, with interfaces that the learned potential PET-MAD proposed. The other methods are single points on that structure. The electrodes are strained onto the film, by amounts and in cells that can differ between members. An alloy is one ordered arrangement. A stack with an electrode of pure Fe, Co or Ni has collinear spin, and any other has no spin, even if it's magnetic. A barrier is the distance from the Fermi level to the film's band edge, extrapolated to its outermost cations along the straight line of the electrostatic potential at its middle's atoms, whose slope is the field. In a polar (001) fluorite that line is fitted with a tail from each face, which falls to 31% a plane, so its field is the one that the middle would have without the faces' distortions. These ideal interfaces miss our marks against measured ones, which are rough, oxidised and full of defects. Our 52 barriers with HSE06's edges are a mean of 0.6 eV (28%) off, counting three that we couldn't calculate as wholly wrong, and their changes between electrodes 0.47 eV (94%), with 71% of signs right. In GaN the Fermi level always came out too near the valence band, by up to 1.2 eV. In our own tests, HSE06 in the whole stack differed from its edges alone by a mean of 0.15 eV, and by up to 0.7 (25%). An electrode twice as thick moved two stacks' barriers by up to 0.07 eV (3%), and Quantum ESPRESSO matched VASP's PBEsol barriers to a mean of 0.01 eV (under 1%). Faces of nearly the same energy can have very different barriers, and the search can miss a lower one. Between HfO₂, Hf₀.₅Zr₀.₅O₂ and ZrO₂ on one electrode, beyond the usual shift between those films, 30% of the barriers differed by over 0.25 eV (14% of their mean), and the worst by 2.5 eV, which can reverse the change on switching. So such a difference may come from the face that was found, and not from the film or electrode."], "members": [{"member": "AlN", "note": "Its cell has 25 Å², with an electrode strained by up to 3%.", "r²SCAN+rVV10": 2.59, "PBEsol": 2.11, "LDA": 2.21, "RPBE": 2.19, "TASK": 3.4}, {"member": "Al₀.₆₇Sc₀.₃₃N", "note": "Its cell has 28 Å², with an electrode strained by up to 3%.", "r²SCAN+rVV10": 1.21, "PBEsol": 0.95, "LDA": 0.91, "RPBE": 1.04, "TASK": 1.58}, {"member": "GaN", "note": "Its cell has 26 Å², with an electrode strained by up to 0%. The film is reconstructed at the face that the polarisation points towards, which can move a barrier by several tenths of an eV. It has doubts on a band edge that may pin a lower method.", "r²SCAN+rVV10": 0.32, "PBEsol": 0.1, "LDA": 0.15, "RPBE": 0.15}, {"member": "Ga₀.₆₇Sc₀.₃₃N", "note": "Its cell has 28 Å², with an electrode strained by up to 4%. ", "r²SCAN+rVV10": 1.56, "PBEsol": 1.31, "LDA": 1.37, "RPBE": 1.41}, {"member": "ZnO", "note": "Its cell has 27 Å², with an electrode strained by up to 1%. It has doubts on the k-mesh and carriers that may spill into the film in r²SCAN+rVV10. ", "r²SCAN+rVV10": -0.86, "PBEsol": -0.96, "LDA": -0.94, "RPBE": -0.9}, {"member": "Zn₀.₆₇Mg₀.₃₃O", "note": "Its cell has 27 Å², with an electrode strained by up to 2%. It has doubts on carriers that may spill into the film in r²SCAN+rVV10. ", "r²SCAN+rVV10": -0.4, "PBEsol": -0.61, "LDA": -0.59, "RPBE": -0.49}], "agreement": {"margin": 0.05, "all methods": {"on_each_member's_sign": {"agree": 6, "disagree": 0}, "on_each_pair's_order": {"agree": 15, "disagree": 0}}, "PBEsol against r²SCAN+rVV10": {"on_each_member's_sign": {"agree": 6, "disagree": 0}, "on_each_pair's_order": {"agree": 15, "disagree": 0}, "mean_difference": -0.253, "mean_absolute_difference_as_percent_of_the_mean_size": 21.9, "mean_absolute_difference_in_changes_between_members_as_percent_of_their_mean_size": 8.7}, "LDA against r²SCAN+rVV10": {"on_each_member's_sign": {"agree": 6, "disagree": 0}, "on_each_pair's_order": {"agree": 15, "disagree": 0}, "mean_difference": -0.218, "mean_absolute_difference_as_percent_of_the_mean_size": 18.9, "mean_absolute_difference_in_changes_between_members_as_percent_of_their_mean_size": 7.9}, "RPBE against r²SCAN+rVV10": {"on_each_member's_sign": {"agree": 6, "disagree": 0}, "on_each_pair's_order": {"agree": 15, "disagree": 0}, "mean_difference": -0.17, "mean_absolute_difference_as_percent_of_the_mean_size": 14.7, "mean_absolute_difference_in_changes_between_members_as_percent_of_their_mean_size": 8.6}, "TASK against r²SCAN+rVV10": {"on_each_member's_sign": {"agree": 2, "disagree": 0}, "on_each_pair's_order": {"agree": 1, "disagree": 0}, "mean_difference": 0.59, "mean_absolute_difference_as_percent_of_the_mean_size": 31.1, "mean_absolute_difference_in_changes_between_members_as_percent_of_their_mean_size": 31.9}}}, {"quantity": "the upward polarisation in the film's middle, as a share of the bulk's at the same strain, after relaxing from the upward state", "methods_and_checks": ["Each is a shorted, periodic stack at 0 K, relaxed in r²SCAN+rVV10 in VASP from one domain, with interfaces that the learned potential PET-MAD proposed. The other methods are single points on that structure. The electrodes are strained onto the film, by amounts and in cells that can differ between members. An alloy is one ordered arrangement. A stack with an electrode of pure Fe, Co or Ni has collinear spin, and any other has no spin, even if it's magnetic. The barriers' changes on switching also miss our mark. Eight are a mean of 0.7 eV (130%) from measured ones, which is worse than guessing no change. SrRuO₃'s screening length on BaTiO₃ is 2.1 and 3.4 times two measured ones. An electrode twice as thick moved two stacks' changes by 0.05 eV (14 and 10%). Faces of nearly the same energy can have very different barriers, and the search can miss a lower one. Between HfO₂, Hf₀.₅Zr₀.₅O₂ and ZrO₂ on one electrode, beyond the usual shift between those films, 30% of the barriers differed by over 0.25 eV (14% of their mean), and the worst by 2.5 eV, which can reverse the change on switching. So such a difference may come from the face that was found, and not from the film or electrode."], "members": [{"member": "AlN", "note": "Its cell has 25 Å², with an electrode strained by up to 3%.", "r²SCAN+rVV10": 1.0}, {"member": "Al₀.₆₇Sc₀.₃₃N", "note": "Its cell has 28 Å², with an electrode strained by up to 3%.", "r²SCAN+rVV10": 1.01}, {"member": "GaN", "note": "Its cell has 26 Å², with an electrode strained by up to 0%. The film is reconstructed at the face that the polarisation points towards, which can move a barrier by several tenths of an eV. It has doubts on a band edge that may pin a lower method.", "r²SCAN+rVV10": 1.02}, {"member": "Ga₀.₆₇Sc₀.₃₃N", "note": "Its cell has 28 Å², with an electrode strained by up to 4%. ", "r²SCAN+rVV10": 1.01}, {"member": "ZnO", "note": "Its cell has 27 Å², with an electrode strained by up to 1%. It has doubts on the k-mesh and carriers that may spill into the film in r²SCAN+rVV10. ", "r²SCAN+rVV10": 1.03}, {"member": "Zn₀.₆₇Mg₀.₃₃O", "note": "Its cell has 27 Å², with an electrode strained by up to 2%. It has doubts on carriers that may spill into the film in r²SCAN+rVV10. ", "r²SCAN+rVV10": 1.02}]}, {"quantity": "the top electrode's electron barrier with the polarisation pointing away from it, less that with it pointing towards it, in eV", "methods_and_checks": ["Each is a shorted, periodic stack at 0 K, relaxed in r²SCAN+rVV10 in VASP from one domain, with interfaces that the learned potential PET-MAD proposed. The other methods are single points on that structure. The electrodes are strained onto the film, by amounts and in cells that can differ between members. An alloy is one ordered arrangement. A stack with an electrode of pure Fe, Co or Ni has collinear spin, and any other has no spin, even if it's magnetic. A barrier is the distance from the Fermi level to the film's band edge, extrapolated to its outermost cations along the straight line of the electrostatic potential at its middle's atoms, whose slope is the field. In a polar (001) fluorite that line is fitted with a tail from each face, which falls to 31% a plane, so its field is the one that the middle would have without the faces' distortions. A cubic electrode on a perovskite starts from one registry in both polarities, and otherwise each polarity has its own lowest interfaces. A change in their bonding can outweigh the imperfect screening, and reverse the sign. The barriers' changes on switching also miss our mark. Eight are a mean of 0.7 eV (130%) from measured ones, which is worse than guessing no change. SrRuO₃'s screening length on BaTiO₃ is 2.1 and 3.4 times two measured ones. An electrode twice as thick moved two stacks' changes by 0.05 eV (14 and 10%). Faces of nearly the same energy can have very different barriers, and the search can miss a lower one. Between HfO₂, Hf₀.₅Zr₀.₅O₂ and ZrO₂ on one electrode, beyond the usual shift between those films, 30% of the barriers differed by over 0.25 eV (14% of their mean), and the worst by 2.5 eV, which can reverse the change on switching. So such a difference may come from the face that was found, and not from the film or electrode."], "members": [{"member": "AlN", "note": "Its cell has 25 Å², with an electrode strained by up to 3%.", "r²SCAN+rVV10": -0.25, "PBEsol": -0.26, "LDA": -0.25, "RPBE": -0.27, "TASK": -0.23}, {"member": "Al₀.₆₇Sc₀.₃₃N", "note": "Its cell has 28 Å², with an electrode strained by up to 3%.", "r²SCAN+rVV10": -0.1, "PBEsol": -0.12, "LDA": -0.11, "RPBE": -0.13, "TASK": -0.08}, {"member": "GaN", "note": "Its cell has 26 Å², with an electrode strained by up to 0%. The film is reconstructed at the face that the polarisation points towards, which can move a barrier by several tenths of an eV. It has doubts on a band edge that may pin a lower method.", "r²SCAN+rVV10": -0.91, "PBEsol": -0.87, "LDA": -0.87, "RPBE": -0.89}, {"member": "Ga₀.₆₇Sc₀.₃₃N", "note": "Its cell has 28 Å², with an electrode strained by up to 4%. ", "r²SCAN+rVV10": -0.15, "PBEsol": -0.13, "LDA": -0.11, "RPBE": -0.14}, {"member": "ZnO", "note": "Its cell has 27 Å², with an electrode strained by up to 1%. It has doubts on the k-mesh and carriers that may spill into the film in r²SCAN+rVV10. ", "r²SCAN+rVV10": -0.82, "PBEsol": -0.71, "LDA": -0.69, "RPBE": -0.77}, {"member": "Zn₀.₆₇Mg₀.₃₃O", "note": "Its cell has 27 Å², with an electrode strained by up to 2%. It has doubts on carriers that may spill into the film in r²SCAN+rVV10. ", "r²SCAN+rVV10": -0.89, "PBEsol": -0.8, "LDA": -0.77, "RPBE": -0.85}], "agreement": {"margin": 0.05, "all methods": {"on_each_member's_sign": {"agree": 6, "disagree": 0}, "on_each_pair's_order": {"agree": 13, "disagree": 0, "too_close_to_tell": 2}}, "PBEsol against r²SCAN+rVV10": {"on_each_member's_sign": {"agree": 6, "disagree": 0}, "on_each_pair's_order": {"agree": 13, "disagree": 0, "too_close_to_tell": 2}, "mean_difference": 0.0383, "mean_absolute_difference_as_percent_of_the_mean_size": 9.3, "mean_absolute_difference_in_changes_between_members_as_percent_of_their_mean_size": 14.2}, "LDA against r²SCAN+rVV10": {"on_each_member's_sign": {"agree": 6, "disagree": 0}, "on_each_pair's_order": {"agree": 13, "disagree": 0, "too_close_to_tell": 2}, "mean_difference": 0.0533, "mean_absolute_difference_as_percent_of_the_mean_size": 10.9, "mean_absolute_difference_in_changes_between_members_as_percent_of_their_mean_size": 15.5}, "RPBE against r²SCAN+rVV10": {"on_each_member's_sign": {"agree": 6, "disagree": 0}, "on_each_pair's_order": {"agree": 13, "disagree": 0, "too_close_to_tell": 2}, "mean_difference": 0.0117, "mean_absolute_difference_as_percent_of_the_mean_size": 5.4, "mean_absolute_difference_in_changes_between_members_as_percent_of_their_mean_size": 8.6}, "TASK against r²SCAN+rVV10": {"on_each_member's_sign": {"agree": 2, "disagree": 0}, "on_each_pair's_order": {"agree": 1, "disagree": 0}, "mean_difference": 0.02, "mean_absolute_difference_as_percent_of_the_mean_size": 11.4, "mean_absolute_difference_in_changes_between_members_as_percent_of_their_mean_size": 0.0}}}, {"quantity": "the top electrode's effective screening length, in Å", "methods_and_checks": ["Each is a shorted, periodic stack at 0 K, relaxed in r²SCAN+rVV10 in VASP from one domain, with interfaces that the learned potential PET-MAD proposed. The other methods are single points on that structure. The electrodes are strained onto the film, by amounts and in cells that can differ between members. An alloy is one ordered arrangement. A stack with an electrode of pure Fe, Co or Ni has collinear spin, and any other has no spin, even if it's magnetic. A barrier is the distance from the Fermi level to the film's band edge, extrapolated to its outermost cations along the straight line of the electrostatic potential at its middle's atoms, whose slope is the field. In a polar (001) fluorite that line is fitted with a tail from each face, which falls to 31% a plane, so its field is the one that the middle would have without the faces' distortions. The effective screening length is ε₀ times the barrier's change on switching, over the displacement field's. A cubic electrode on a perovskite starts from one registry in both polarities, and otherwise each polarity has its own lowest interfaces. A change in their bonding can outweigh the imperfect screening, and reverse the sign. The barriers' changes on switching also miss our mark. Eight are a mean of 0.7 eV (130%) from measured ones, which is worse than guessing no change. SrRuO₃'s screening length on BaTiO₃ is 2.1 and 3.4 times two measured ones. An electrode twice as thick moved two stacks' changes by 0.05 eV (14 and 10%). Faces of nearly the same energy can have very different barriers, and the search can miss a lower one. Between HfO₂, Hf₀.₅Zr₀.₅O₂ and ZrO₂ on one electrode, beyond the usual shift between those films, 30% of the barriers differed by over 0.25 eV (14% of their mean), and the worst by 2.5 eV, which can reverse the change on switching. So such a difference may come from the face that was found, and not from the film or electrode."], "members": [{"member": "AlN", "note": "Its cell has 25 Å², with an electrode strained by up to 3%.", "r²SCAN+rVV10": -0.008}, {"member": "Al₀.₆₇Sc₀.₃₃N", "note": "Its cell has 28 Å², with an electrode strained by up to 3%.", "r²SCAN+rVV10": -0.004}, {"member": "GaN", "note": "Its cell has 26 Å², with an electrode strained by up to 0%. The film is reconstructed at the face that the polarisation points towards, which can move a barrier by several tenths of an eV. It has doubts on a band edge that may pin a lower method.", "r²SCAN+rVV10": -0.029}, {"member": "Ga₀.₆₇Sc₀.₃₃N", "note": "Its cell has 28 Å², with an electrode strained by up to 4%. ", "r²SCAN+rVV10": -0.006}, {"member": "ZnO", "note": "Its cell has 27 Å², with an electrode strained by up to 1%. It has doubts on the k-mesh and carriers that may spill into the film in r²SCAN+rVV10. ", "r²SCAN+rVV10": -0.04}, {"member": "Zn₀.₆₇Mg₀.₃₃O", "note": "Its cell has 27 Å², with an electrode strained by up to 2%. It has doubts on carriers that may spill into the film in r²SCAN+rVV10. ", "r²SCAN+rVV10": -0.046}]}, {"quantity": "the field along the polarisation, in MV/cm", "methods_and_checks": ["Each is a shorted, periodic stack at 0 K, relaxed in r²SCAN+rVV10 in VASP from one domain, with interfaces that the learned potential PET-MAD proposed. The other methods are single points on that structure. The electrodes are strained onto the film, by amounts and in cells that can differ between members. An alloy is one ordered arrangement. A stack with an electrode of pure Fe, Co or Ni has collinear spin, and any other has no spin, even if it's magnetic. A barrier is the distance from the Fermi level to the film's band edge, extrapolated to its outermost cations along the straight line of the electrostatic potential at its middle's atoms, whose slope is the field. In a polar (001) fluorite that line is fitted with a tail from each face, which falls to 31% a plane, so its field is the one that the middle would have without the faces' distortions. A cubic electrode on a perovskite starts from one registry in both polarities, and otherwise each polarity has its own lowest interfaces. A change in their bonding can outweigh the imperfect screening, and reverse the sign. The barriers' changes on switching also miss our mark. Eight are a mean of 0.7 eV (130%) from measured ones, which is worse than guessing no change. SrRuO₃'s screening length on BaTiO₃ is 2.1 and 3.4 times two measured ones. An electrode twice as thick moved two stacks' changes by 0.05 eV (14 and 10%). Faces of nearly the same energy can have very different barriers, and the search can miss a lower one. Between HfO₂, Hf₀.₅Zr₀.₅O₂ and ZrO₂ on one electrode, beyond the usual shift between those films, 30% of the barriers differed by over 0.25 eV (14% of their mean), and the worst by 2.5 eV, which can reverse the change on switching. So such a difference may come from the face that was found, and not from the film or electrode."], "members": [{"member": "AlN", "note": "Its cell has 25 Å², with an electrode strained by up to 3%.", "r²SCAN+rVV10": 1.41, "PBEsol": 1.52, "LDA": 1.42, "RPBE": 1.57, "TASK": 1.29}, {"member": "Al₀.₆₇Sc₀.₃₃N", "note": "Its cell has 28 Å², with an electrode strained by up to 3%.", "r²SCAN+rVV10": 0.55, "PBEsol": 0.68, "LDA": 0.6, "RPBE": 0.73, "TASK": 0.46}, {"member": "GaN", "note": "Its cell has 26 Å², with an electrode strained by up to 0%. The film is reconstructed at the face that the polarisation points towards, which can move a barrier by several tenths of an eV. It has doubts on a band edge that may pin a lower method.", "r²SCAN+rVV10": 5.02, "PBEsol": 4.78, "LDA": 4.8, "RPBE": 4.91}, {"member": "Ga₀.₆₇Sc₀.₃₃N", "note": "Its cell has 28 Å², with an electrode strained by up to 4%. ", "r²SCAN+rVV10": 0.8, "PBEsol": 0.71, "LDA": 0.62, "RPBE": 0.76}, {"member": "ZnO", "note": "Its cell has 27 Å², with an electrode strained by up to 1%. It has doubts on the k-mesh and carriers that may spill into the film in r²SCAN+rVV10. ", "r²SCAN+rVV10": 4.48, "PBEsol": 3.86, "LDA": 3.8, "RPBE": 4.21}, {"member": "Zn₀.₆₇Mg₀.₃₃O", "note": "Its cell has 27 Å², with an electrode strained by up to 2%. It has doubts on carriers that may spill into the film in r²SCAN+rVV10. ", "r²SCAN+rVV10": 4.9, "PBEsol": 4.42, "LDA": 4.24, "RPBE": 4.66}], "agreement": {"margin": 0.3, "all methods": {"on_each_member's_sign": {"agree": 6, "disagree": 0}, "on_each_pair's_order": {"agree": 13, "disagree": 0, "too_close_to_tell": 2}}, "PBEsol against r²SCAN+rVV10": {"on_each_member's_sign": {"agree": 6, "disagree": 0}, "on_each_pair's_order": {"agree": 13, "disagree": 0, "too_close_to_tell": 2}, "mean_difference": -0.198, "mean_absolute_difference_as_percent_of_the_mean_size": 9.7, "mean_absolute_difference_in_changes_between_members_as_percent_of_their_mean_size": 15.0}, "LDA against r²SCAN+rVV10": {"on_each_member's_sign": {"agree": 6, "disagree": 0}, "on_each_pair's_order": {"agree": 13, "disagree": 0, "too_close_to_tell": 2}, "mean_difference": -0.28, "mean_absolute_difference_as_percent_of_the_mean_size": 10.5, "mean_absolute_difference_in_changes_between_members_as_percent_of_their_mean_size": 15.1}, "RPBE against r²SCAN+rVV10": {"on_each_member's_sign": {"agree": 6, "disagree": 0}, "on_each_pair's_order": {"agree": 13, "disagree": 0, "too_close_to_tell": 2}, "mean_difference": -0.0533, "mean_absolute_difference_as_percent_of_the_mean_size": 5.8, "mean_absolute_difference_in_changes_between_members_as_percent_of_their_mean_size": 9.3}, "TASK against r²SCAN+rVV10": {"on_each_member's_sign": {"agree": 2, "disagree": 0}, "on_each_pair's_order": {"agree": 1, "disagree": 0}, "mean_difference": -0.105, "mean_absolute_difference_as_percent_of_the_mean_size": 10.7, "mean_absolute_difference_in_changes_between_members_as_percent_of_their_mean_size": 3.5}}}, {"quantity": "the electron barrier with the polarisation pointing away from the electrode, where HSE06 was also run in the whole stack, in eV", "methods_and_checks": ["Each is a shorted, periodic stack at 0 K, relaxed in r²SCAN+rVV10 in VASP from one domain, with interfaces that the learned potential PET-MAD proposed. The other methods are single points on that structure. The electrodes are strained onto the film, by amounts and in cells that can differ between members. An alloy is one ordered arrangement. A stack with an electrode of pure Fe, Co or Ni has collinear spin, and any other has no spin, even if it's magnetic. A barrier is the distance from the Fermi level to the film's band edge, extrapolated to its outermost cations along the straight line of the electrostatic potential at its middle's atoms, whose slope is the field. In a polar (001) fluorite that line is fitted with a tail from each face, which falls to 31% a plane, so its field is the one that the middle would have without the faces' distortions. The values with HSE06's edges are r²SCAN+rVV10's, moved by HSE06's shift of the edge in the film's bulk, so for one bulk their changes are r²SCAN+rVV10's own. These ideal interfaces miss our marks against measured ones, which are rough, oxidised and full of defects. Our 52 barriers with HSE06's edges are a mean of 0.6 eV (28%) off, counting three that we couldn't calculate as wholly wrong, and their changes between electrodes 0.47 eV (94%), with 71% of signs right. In GaN the Fermi level always came out too near the valence band, by up to 1.2 eV. In our own tests, HSE06 in the whole stack differed from its edges alone by a mean of 0.15 eV, and by up to 0.7 (25%). An electrode twice as thick moved two stacks' barriers by up to 0.07 eV (3%), and Quantum ESPRESSO matched VASP's PBEsol barriers to a mean of 0.01 eV (under 1%). Faces of nearly the same energy can have very different barriers, and the search can miss a lower one. Between HfO₂, Hf₀.₅Zr₀.₅O₂ and ZrO₂ on one electrode, beyond the usual shift between those films, 30% of the barriers differed by over 0.25 eV (14% of their mean), and the worst by 2.5 eV, which can reverse the change on switching. So such a difference may come from the face that was found, and not from the film or electrode."], "members": [{"member": "AlN", "note": "Its cell has 25 Å², with an electrode strained by up to 3%.", "HSE06's edges on r²SCAN+rVV10's line-up": 2.68, "HSE06 in the whole stack": 2.92}, {"member": "Al₀.₆₇Sc₀.₃₃N", "note": "Its cell has 28 Å², with an electrode strained by up to 3%.", "HSE06's edges on r²SCAN+rVV10's line-up": 1.55, "HSE06 in the whole stack": 1.64}], "agreement": {"margin": 0.05, "HSE06 in the whole stack against HSE06's edges on r²SCAN+rVV10's line-up": {"on_each_member's_sign": {"agree": 2, "disagree": 0}, "on_each_pair's_order": {"agree": 1, "disagree": 0}, "mean_difference": 0.165, "mean_absolute_difference_as_percent_of_the_mean_size": 7.8, "mean_absolute_difference_in_changes_between_members_as_percent_of_their_mean_size": 13.3}}}, {"quantity": "the electron barrier with the polarisation pointing towards the electrode, where HSE06 was also run in the whole stack, in eV", "methods_and_checks": ["Each is a shorted, periodic stack at 0 K, relaxed in r²SCAN+rVV10 in VASP from one domain, with interfaces that the learned potential PET-MAD proposed. The other methods are single points on that structure. The electrodes are strained onto the film, by amounts and in cells that can differ between members. An alloy is one ordered arrangement. A stack with an electrode of pure Fe, Co or Ni has collinear spin, and any other has no spin, even if it's magnetic. A barrier is the distance from the Fermi level to the film's band edge, extrapolated to its outermost cations along the straight line of the electrostatic potential at its middle's atoms, whose slope is the field. In a polar (001) fluorite that line is fitted with a tail from each face, which falls to 31% a plane, so its field is the one that the middle would have without the faces' distortions. The values with HSE06's edges are r²SCAN+rVV10's, moved by HSE06's shift of the edge in the film's bulk, so for one bulk their changes are r²SCAN+rVV10's own. These ideal interfaces miss our marks against measured ones, which are rough, oxidised and full of defects. Our 52 barriers with HSE06's edges are a mean of 0.6 eV (28%) off, counting three that we couldn't calculate as wholly wrong, and their changes between electrodes 0.47 eV (94%), with 71% of signs right. In GaN the Fermi level always came out too near the valence band, by up to 1.2 eV. In our own tests, HSE06 in the whole stack differed from its edges alone by a mean of 0.15 eV, and by up to 0.7 (25%). An electrode twice as thick moved two stacks' barriers by up to 0.07 eV (3%), and Quantum ESPRESSO matched VASP's PBEsol barriers to a mean of 0.01 eV (under 1%). Faces of nearly the same energy can have very different barriers, and the search can miss a lower one. Between HfO₂, Hf₀.₅Zr₀.₅O₂ and ZrO₂ on one electrode, beyond the usual shift between those films, 30% of the barriers differed by over 0.25 eV (14% of their mean), and the worst by 2.5 eV, which can reverse the change on switching. So such a difference may come from the face that was found, and not from the film or electrode."], "members": [{"member": "AlN", "note": "Its cell has 25 Å², with an electrode strained by up to 3%.", "HSE06's edges on r²SCAN+rVV10's line-up": 2.93, "HSE06 in the whole stack": 3.07}, {"member": "Al₀.₆₇Sc₀.₃₃N", "note": "Its cell has 28 Å², with an electrode strained by up to 3%.", "HSE06's edges on r²SCAN+rVV10's line-up": 1.65, "HSE06 in the whole stack": 1.66}], "agreement": {"margin": 0.05, "HSE06 in the whole stack against HSE06's edges on r²SCAN+rVV10's line-up": {"on_each_member's_sign": {"agree": 2, "disagree": 0}, "on_each_pair's_order": {"agree": 1, "disagree": 0}, "mean_difference": 0.075, "mean_absolute_difference_as_percent_of_the_mean_size": 3.3, "mean_absolute_difference_in_changes_between_members_as_percent_of_their_mean_size": 10.2}}}]}